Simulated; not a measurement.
{"fragment": "CH3", "formula": "CH3", "covered_by": "Br*, 10 in the cell, or 7.3 a nm²", "face": "γ-TiAl(110)", "about": "Part of a network of reactions for the thermal atomic layer deposition of TiAl on itself. The slab was cut from the crystal at rev-vdW-DF2's lattice (a = 2.808, c = 4.064 Å), and is 8.4 Å thick, with its lowest 57% of atoms held and Al outermost. Its indices are those of the usual four-atom cell, whose a is √2 times that one. In rev-vdW-DF2 it had the lowest surface energy, by only 1 to 3%, of 8 endings of 5 low-index faces that aren't polar, each in its smallest cell, at chemical potentials midway between those of the film's equilibria with its two neighbouring solids. In rev-vdW-DF2's tests of this slab with Cl, CO and an adatom, a finer k-mesh than the energies' moved an energy of adsorption by up to 0.02 eV (1.3%), a wider cell (where the site was the same) by 0.02 eV (1.4%), and more held layers by 0.09 eV (6.0%), where the percentages are of those energies' mean size. The film is taken to be this form of the crystal, though it may grow in another, or be amorphous. The clean slab has no moment in rev-vdW-DF2, but r²SCAN+rVV10 has a magnetic state that is 5 meV an atom lower, which isn't used.", "method": "Plane-wave PAW DFT in our DFT code. rev-vdW-DF2 made the structures and vibrations, from starts that learned potentials proposed, and r²SCAN+rVV10, optB88-vdW and RPBE are single points on those structures. optB88-vdW is close kin to rev-vdW-DF2, so their agreement shows little. RPBE has no dispersion, so it binds large fragments too weakly, to the slab and to each other. A star marks what is adsorbed. Energies are electronic, with no zero-point energy unless they say so. PET-MAD ran with D3 dispersion. The slab is Al48Ti36, with its lowest 48 atoms held, in a cell of 1.37 nm² by 25 Å, with a dipole correction. Its k-mesh is 2×2 shifted for structures and 3×3 for energies, which are extrapolated from a Gaussian smearing of 0.2 eV. Each energy had a search for lower electronic states. rev-vdW-DF2's also tested for a magnet, and the other methods have spin only where it found one. In a bond or a structure the slab's atoms are marked (s) and the layer's (l), and z is from the slab's highest atom under the layer alone. Atoms count as bonded within 1.22 times the sum of their covalent radii plus 0.1 Å, and hollows of different stacking aren't told apart. Wavenumbers are with the slab held still, so by the reduced mass the stretch of a bond to one of its atoms is too low, by up to about half where that atom is much the lighter. The layer is held still too, so the stretch of a heavy atom's bond to one of its light atoms can be several times too low. The layer's copies are spectators, and whatever the equation names is added to them. Every structure has that same count, which stay whole on the slab but are arranged anew, and its energy is taken against the layer alone, as its own search arranged it, which needn't be the lowest way. What is added can squeeze the spectators into the rest of a small cell, which can cost more than on a wide face at this coverage. Only a metal atom that is added, bare or in a complex, may bond to spectators, and not if one of its ligands is their like. Any other bond to one counts as another species, and so as another step. Whether such a layer would form, or last at a process's temperature, isn't tested here.", "the_layer_alone_in_rev-vdW-DF2": {"copies_by_their_bonds": {"Br to 2 Al": 4, "Br to 1 Al": 3, "Br to 1 Al and 2 Ti": 2, "Br to 1 Al and 1 Ti": 1}, "it_rebuilds_the_face": "It moves atoms of the slab by up to about 1.3 Å."}, "known_errors": ["Against 9 binding energies of H, O and small molecules on Ru, Rh and Ir, derived from measurements, the mean absolute error was 0.33 eV (29% of the mean size) in rev-vdW-DF2, 0.49 (43%) in r²SCAN+rVV10, 0.33 (29%) in optB88-vdW and 0.29 (25%) in RPBE. In rev-vdW-DF2, all of them were too strong. RPBE's error is mostly that of NH₃ and two alkanes, which it binds too weakly or not at all. In rev-vdW-DF2, 7 differences between them of over 0.2 eV (0.61 on average) were 25% off, and 100% had the right sign. So rev-vdW-DF2 missed our pass mark (0.2 eV and 25%, with differences under 50% off and 85% right in sign). Trends between faces are barely tested. No measured case had a halogen, a precursor or a large ligand, or was on Mo or a compound.", "That check is of clean faces. Among spectators only two values were checked, water's binding among O on Ru and CO's barrier to burning among O on Rh (with 0.44 of a layer, against the measured 0.5), and the mean absolute error was 0.18 eV (20% of the mean size) in rev-vdW-DF2, 0.33 (37%) in r²SCAN+rVV10, 0.18 (21%) in optB88-vdW and 0.27 (30%) in RPBE. These are too few for a pass.", "A lower arrangement may exist. A fragment that is no step's reactant has seldom had such a start.", "Of 161 random states and tops on covered faces, a search twice as long from another seed found one lower by over 0.1 eV for 29 (18%), by 1.12 eV at most, and only a higher one for 25. It found one for 1 of the 2 that had none.", "In 14 random cases with no spin in the narrower cells, VASP's r²SCAN+rVV10 gave the saddles' heights over their two ends within 0.008 eV of this program's on average (1.0% of their mean size), and 0.04 eV at worst."], "search": "The learned potential PET-MAD relaxed 124 starts, and then 64 changes to the lowest. Some were set aside, as it bonded to a spectator (25 starts); one of the slab's atoms left its site (16 starts). Another learned potential relaxed the lowest again. DFT relaxed 5 of the proposed structures.", "reaction": "CH3(g) → CH3*", "its_energy_eV": {"covered": {"rev-vdW-DF2": -2.31, "r²SCAN+rVV10": -2.16, "optB88-vdW": -2.34, "RPBE": -1.68, "range": "0.66 eV, 31% of their mean size (0.18 eV without RPBE)", "signs": "agree"}, "clean": {"rev-vdW-DF2": -1.87, "r²SCAN+rVV10": -1.69, "optB88-vdW": -1.89, "RPBE": -1.57}}, "rise_from_the_clean_face_eV": {"rev-vdW-DF2": -0.44, "r²SCAN+rVV10": -0.47, "optB88-vdW": -0.45, "RPBE": -0.11, "range": "0.36 eV, 98% of their mean size (0.03 eV without RPBE)", "signs": "agree"}, "in_rev-vdW-DF2": {"bonded": "C to 1 Al", "bonded_on_the_clean_face": "C to 1 Al", "bonds_to_the_slab_Å": {"C1–Al(s)": [1.99]}, "own_bonds_Å": {"C1–H2": 1.1, "C1–H3": 1.1, "C1–H4": 1.1}, "bader_charge_e": -0.69, "bader_charges_e": {"C1": -0.72, "H2": 0.01, "H3": 0.02, "H4": 0.0}, "work_function_eV": {"the_layer_alone": 5.24, "with_it": 5.14}, "to_the_nearest_spectators_Å": ["H3–Br(l) 3.17", "H2–Br(l) 3.32", "H3–Br(l) 3.37"], "structure_Å": "C1 0.00 0.00 1.96; H2 0.65 -0.86 2.17; H3 -0.97 -0.17 2.46; H4 0.46 0.89 2.41; Al(s) -0.38 0.21 0.02; Br(l) -3.31 1.78 1.57; Br(l) 0.41 -4.13 1.57; Br(l) -3.27 -2.57 1.95"}, "doubts": ["Some of these results are doubtful; see the notes after them."], "notes_on_the_results": {"doubts": ["CH3*, with the layer, moves an atom of the slab by about 1.62 Å, so it doesn't simply lie on the face as that was cut.", "In rev-vdW-DF2 1 of 5 starts of CH3* didn't stay as they were. The lowest of those moved an atom of the surface by 2.1 Å, 0.19 eV below the given state, which may be short-lived."]}, "run_times": ["a search for a fragment's layers with the learned potential PET-MAD (104 atoms): 5,865 s on 16 vCPUs (AMD EPYC).", "anneals by molecular dynamics, and relaxations with a learned potential, and not DFT (94 atoms): 144 s on one shared H100.", "relaxations with a learned potential, and not DFT, 2 runs (94 to 98 atoms): 2 s each on one shared H100.", "rev-vdW-DF2 relaxation of a slab in our DFT code, 10 runs (94 to 98 atoms): 99 to 260 s each on 16 vCPUs (AMD EPYC, Intel Xeon).", "rev-vdW-DF2 single point on a slab in our DFT code, with a search for lower electronic states, 3 runs (94 to 98 atoms): 75 to 345 s each on 16 vCPUs (AMD EPYC, Intel Xeon).", "a search for a fragment's poses with the learned potential PET-MAD (88 atoms): 101 s on 16 vCPUs (AMD EPYC).", "a search for a fragment's poses among spectators with the learned potential PET-MAD (98 atoms): 798 s on 16 vCPUs (Intel Xeon).", "r²SCAN+rVV10 single point on a slab in our DFT code, with a search for lower electronic states, 2 runs (94 to 98 atoms): 225 to 366 s each on 16 vCPUs (AMD EPYC, Intel Xeon).", "optB88-vdW single point on a slab in our DFT code, with a search for lower electronic states, 2 runs (94 to 98 atoms): 59 to 60 s each on 16 vCPUs (AMD EPYC).", "RPBE single point on a slab in our DFT code, with a search for lower electronic states, 2 runs (94 to 98 atoms): 46 to 50 s each on 16 vCPUs (AMD EPYC).", "rev-vdW-DF2 force constants of an adsorbate by finite differences in our DFT code (98 atoms): 524 s on 16 vCPUs (Intel Xeon)."]}